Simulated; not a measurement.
{"formula": "Er2CdS4", "space_group": "Fd-3m", "property": "the gap in a hybrid made for molecules, with unscreened exchange at long range", "method": {"name": "a long-range corrected hybrid, starting from the crystal as relaxed in r²SCAN", "program": "dft", "settings": {"hybrid": "CAM-B3LYP"}, "run_in": "CAM-B3LYP", "as_run": ["The DFT code calculated the crystal as relaxed in r²SCAN, with no atom moved, in CAM-B3LYP, which has 19% exact exchange at short range and 65% at long range, with parameters fitted to molecules."], "in_general": "CAM-B3LYP (Yanai et al., 2004) and LC-ωPBE (Vydrov and Scuseria, 2006) lack a crystal's screening. Spin–orbit coupling and zero-point motion are left out. Allowing for those, in our tests CAM-B3LYP's gaps were 1 to 3 eV too wide in semiconductors and main-group oxides, and LC-ωPBE's 4 to 5, reaching 5 and 7 with partly filled d shells. CAM-B3LYP was within about 1 eV in alkali halides and alkaline-earth fluorides. The DFT code gives the levels and the moments. Our own scripts find the band edges, taking levels between the k-mesh's points from a like hybrid of shorter range.", "caveats": ["The 4f electrons of Er are held in the core, so these bands lack their levels, some of which may really lie inside a gap.", "Our PAW files hold the 4f electrons of Er in the core, as those of a trivalent ion, so its 4f moments and levels are left out unless a method treats that shell by name."]}, "notes": ["The DFT code calculated the crystal as relaxed in r²SCAN, with no atom moved, in CAM-B3LYP, which has 19% exact exchange at short range and 65% at long range, with parameters fitted to molecules.", "The 4f electrons of Er are held in the core, so these bands lack their levels, some of which may really lie inside a gap."], "structure": {"origin_choice": 2, "cell": {"a": 11.155}, "sites": [["Er", "16c", 0, 0, 0], ["Cd", "8b", 0.375, 0.375, 0.375], ["S", "32e", 0.2425, 0.2425, 0.2425]], "relaxed_in": "r²SCAN", "starting_structure": "a measured one from the Crystallography Open Database"}, "values": {"band_gap_by_CAM-B3LYP_in_eV": 4.82}, "notes_on_the_results": {"notes": ["Band gap (CAM-B3LYP): 4.82 eV, direct, at Γ. r²SCAN's own gap is 1.58 eV, and direct."]}, "run_times": {"this_calculation": ["CAM-B3LYP single point (14 atoms, 3×3×3 k-mesh): 48 s on 16 vCPUs (Intel Xeon).", "The DFT code, double-range-separated hybrid single point with band energies (14 atoms, 3×3×3 k-mesh, bands at 1 k-point): 36 s on 16 vCPUs (AMD EPYC).", "Together these used 22 vCPU-minutes."]}}